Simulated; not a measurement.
{"material": "CuZn(110) on MoC(10−10) (tungsten carbide structure)", "family": "metal films on conducting carbides and nitrides", "design": {"metal": "CuZn(110)", "substrate": "MoC(10-10)"}, "interface": "CuZn(110) on MoC(10−10) (tungsten carbide structure)", "metal_structure": "caesium chloride", "model": "A clean film on a clean face, at 0 K. It is strained to a common cell with at least six of its atoms to a layer, and never to a smaller one or a multiple of that, even where the two lattices match, so it usually meets the face at many different sites. The work of adhesion is the work to part them, or twice the metal's surface energy if that is less. The contact angle follows from it by the Young–Dupré equation.", "method": "r²SCAN+rVV10 with PAW at 450 eV, in the DFT code. The learned potential PET-MAD searched for the face's reconstruction and the film's placing, and DFT relaxed the lowest that it found, with the ceramic's lower half held and the film's outer layers rigid. There is no dipole correction. Each material's crystal and surface energy, and an insulator's band edges, were calculated once beforehand, and aren't among this design's timed runs.", "check_against_measurements": {"summary": "The work of adhesion was compared with published wetting, mostly read at second hand (Samsonov 1980, Xiao 1996, Nicholas 1998, Frage 2002, and others). Nearly all is of liquid drops, whose works were divided by 0.78, the median ratio of the liquids' measured tensions to the calculated surface energies. Only six pairs on these crystals were scored, too few for a verdict. Changes between Ag, Cu, Co and Ni on TiN were 0.89 J/m² off, against 1.68 for predicting none. The one change of substrate was 2.7 J/m² off, against a single doubtful angle for Co on ZrN, so the least change is supported only for a change of metal. On TiN and TiC, Ag, Cu, Co and Sn came out 0.5 to 1.2 J/m² too high. Pairs that reacted in the laboratory or were disputed were left out, though some are allowed here, such as Co on TiC. The angle was not scored, and the height is unchecked. Those six are all on the rock salt structure. Two that were found later, Cu on Mo₂C and Ag on Ti₂SnC, were missed by 0.1 and 0.2 J/m². The second was calculated to wet fully, so its value is just twice silver's surface energy. The other structures are unchecked, as are films of Sb, Bi and compounds.", "properties": {"work of adhesion": {"bar": "missed, with an error in a change of 1.30 J/m² where at most 0.45 was allowed, on 4 independent changes where 8 were needed", "least_change_taken_as_resolved": "1.5 J/m²"}}}, "warnings": ["The film is perfectly ordered, and none of its elements is let gather at a face. Its contact angle is only formal."], "work_of_adhesion_J_per_m2": 3.15, "work_to_part_J_per_m2": 3.15, "work_to_part_before_sides_relax_J_per_m2": 3.63, "work_to_part_by_PET_MAD_J_per_m2": 2.72, "given_back_as_sides_relax_J_per_m2": {"film": 0.23, "ceramic": 0.25}, "contact_angle_degrees": 18, "metal_surface_energy_J_per_m2": 1.61, "ceramic_surface_energy_mean_of_both_faces_J_per_m2": 3.73, "first_layer_above_highest_ceramic_atom_angstrom": 1.73, "first_layer_to_nearest_ceramic_atom": {"Cu–Mo": {"least_angstrom": 2.68, "mean_angstrom": 2.8, "film_atoms": 6, "film_atoms_near_the_least": 5, "near_means_within_angstrom": 0.35}, "Cu–C": {"least_angstrom": 1.95, "mean_angstrom": 2.06, "film_atoms": 6, "film_atoms_near_the_least": 6, "near_means_within_angstrom": 0.35}, "Zn–Mo": {"least_angstrom": 2.74, "mean_angstrom": 2.86, "film_atoms": 6, "film_atoms_near_the_least": 6, "near_means_within_angstrom": 0.35}, "Zn–C": {"least_angstrom": 2.01, "mean_angstrom": 2.13, "film_atoms": 6, "film_atoms_near_the_least": 6, "near_means_within_angstrom": 0.35}}, "in_the_top_angstrom_of_a_cell_of_the_bare_face": "1 C and 1 Mo", "area_angstrom2": 73.6, "film_principal_strains": [0.0273, -0.0001], "angle_as_laid_between_film_shortest_in_plane_bond_and_face_shortest_repeat_degrees": 34.5, "k_mesh": [3, 3, 1], "crystals": ["MoC is indexed in P-6m2, with a = 2.906 Å, c = 2.815 Å, as DFT relaxed it. It started from the Materials Project's entry mp-2305, which PET-MAD relaxed first.", "CuZn is indexed in Pm-3m, with a = 2.906 Å, as DFT relaxed it. It started from the Crystallography Open Database's entry 9008814, which PET-MAD relaxed first."], "structure_relaxed_by_PET_MAD": {"cell_angstrom": [[-8.718, 0.0, 0.0], [2.906, -8.445, 0.0], [0.0, 0.0, 27.198]], "elements": ["Mo", "Mo", "Mo", "Mo", "Mo", "Mo", "Mo", "Mo", "Mo", "C", "C", "C", "C", "C", "C", "C", "C", "C", "Mo", "Mo", "Mo", "Mo", "Mo", "Mo", "Mo", "Mo", "Mo", "C", "C", "C", "C", "C", "C", "C", "C", "C", "Mo", "Mo", "Mo", "Mo", "Mo", "Mo", "Mo", "Mo", "Mo", "C", "C", "C", "C", "C", "C", "C", "C", "C", "Mo", "Mo", "Mo", "Mo", "Mo", "Mo", "Mo", "Mo", "Mo", "C", "C", "C", "C", "C", "C", "C", "C", "C", "Zn", "Zn", "Zn", "Zn", "Zn", "Zn", "Cu", "Cu", "Cu", "Cu", "Cu", "Cu", "Zn", "Zn", "Zn", "Zn", "Zn", "Zn", "Cu", "Cu", "Cu", "Cu", "Cu", "Cu", "Zn", "Zn", "Zn", "Zn", "Zn", "Zn", "Cu", "Cu", "Cu", "Cu", "Cu", "Cu", "Zn", "Zn", "Zn", "Zn", "Zn", "Zn", "Cu", "Cu", "Cu", "Cu", "Cu", "Cu"], "positions_angstrom": [[-1.448, -4.221, 5.885], [-4.354, -4.221, 5.885], [-7.26, -4.221, 5.885], [-1.448, -1.406, 5.885], [-4.354, -1.406, 5.885], [-7.26, -1.406, 5.885], [1.458, -7.036, 5.885], [-1.448, -7.036, 5.885], [-4.354, -7.036, 5.885], [-2.902, -2.814, 5.5], [-5.808, -2.814, 5.5], [0.004, -2.814, 5.5], [0.004, -8.444, 5.5], [-2.902, -8.444, 5.5], [-5.808, -8.444, 5.5], [0.004, -5.629, 5.5], [-2.902, -5.629, 5.5], [-5.808, -5.629, 5.5], [0.0, -5.63, 8.004], [-2.906, -5.63, 8.004], [-5.812, -5.63, 8.004], [0.0, -2.815, 8.004], [-2.906, -2.815, 8.004], [-5.812, -2.815, 8.004], [0.0, -0.0, 8.004], [-2.906, -0.0, 8.004], [-5.812, -0.0, 8.004], [-1.453, -4.222, 8.832], [-4.359, -4.222, 8.832], [1.453, -4.222, 8.832], [-1.453, -1.408, 8.832], [-4.359, -1.408, 8.832], [-7.265, -1.408, 8.832], [1.453, -7.037, 8.832], [-1.453, -7.037, 8.832], [-4.359, -7.037, 8.832], [-1.45, -5.628, 10.506], [-4.358, -5.626, 10.507], [1.456, -5.628, 10.506], [-1.452, -2.816, 10.514], [-4.36, -2.815, 10.517], [-7.265, -2.815, 10.515], [-1.453, -0.002, 10.5], [-4.363, -0.002, 10.504], [-7.27, -0.0, 10.5], [-2.908, -4.22, 11.36], [-5.81, -4.224, 11.359], [0.004, -4.233, 11.34], [-2.905, -1.42, 11.354], [-5.814, -1.418, 11.343], [-0.001, -1.414, 11.334], [0.0, -7.041, 11.327], [-2.91, -7.036, 11.333], [-5.811, -7.034, 11.321], [0.01, -5.637, 13.033], [-2.901, -5.633, 13.038], [-5.814, -5.638, 13.037], [-0.002, -2.819, 13.03], [-2.902, -2.818, 13.077], [-5.806, -2.812, 13.064], [2.914, -8.437, 13.011], [0.002, -8.444, 13.022], [-2.922, -8.444, 13.014], [-1.44, -4.232, 13.784], [-4.349, -4.245, 13.847], [-7.268, -4.214, 13.783], [-1.452, -1.388, 13.816], [-4.366, -1.39, 13.805], [-7.284, -1.415, 13.77], [1.442, -7.047, 13.716], [-1.47, -7.059, 13.748], [-4.348, -7.043, 13.727], [-1.862, -3.153, 15.646], [-6.403, -1.614, 15.675], [-1.332, -5.916, 15.509], [-5.98, -4.327, 15.564], [0.714, -8.846, 15.638], [-4.776, -7.542, 15.652], [-4.205, -2.567, 15.506], [-0.018, -1.409, 15.373], [-3.779, -5.267, 15.571], [0.343, -4.094, 15.498], [-1.616, -8.371, 15.356], [1.448, -6.489, 15.609], [-3.669, -3.872, 17.62], [0.189, -2.525, 17.572], [-2.794, -6.739, 17.498], [1.147, -5.216, 17.654], [-4.656, -0.989, 17.593], [2.11, -8.066, 17.594], [-2.257, -1.774, 17.674], [-4.257, -8.843, 17.675], [-1.258, -4.624, 17.619], [-6.04, -3.103, 17.673], [-0.329, -7.34, 17.46], [-5.194, -5.949, 17.56], [-1.722, -3.146, 19.643], [-6.565, -1.739, 19.643], [-0.754, -5.961, 19.643], [-5.597, -4.554, 19.643], [0.215, -8.776, 19.643], [-4.628, -7.368, 19.643], [-4.144, -2.442, 19.643], [-0.269, -1.035, 19.643], [-3.175, -5.257, 19.643], [0.7, -3.85, 19.643], [-2.206, -8.072, 19.643], [1.668, -6.665, 19.643], [-3.659, -3.85, 21.698], [0.215, -2.442, 21.698], [-2.691, -6.665, 21.698], [1.184, -5.257, 21.698], [-4.628, -1.035, 21.698], [2.152, -8.072, 21.698], [-2.206, -1.739, 21.698], [-4.144, -8.776, 21.698], [-1.238, -4.554, 21.698], [-6.081, -3.146, 21.698], [-0.269, -7.368, 21.698], [-5.112, -5.961, 21.698]]}, "structure_relaxed_by_DFT": {"cell_angstrom": [[-8.718, 0.0, 0.0], [2.906, -8.445, 0.0], [0.0, 0.0, 27.198]], "elements": ["Mo", "Mo", "Mo", "Mo", "Mo", "Mo", "Mo", "Mo", "Mo", "C", "C", "C", "C", "C", "C", "C", "C", "C", "Mo", "Mo", "Mo", "Mo", "Mo", "Mo", "Mo", "Mo", "Mo", "C", "C", "C", "C", "C", "C", "C", "C", "C", "Mo", "Mo", "Mo", "Mo", "Mo", "Mo", "Mo", "Mo", "Mo", "C", "C", "C", "C", "C", "C", "C", "C", "C", "Mo", "Mo", "Mo", "Mo", "Mo", "Mo", "Mo", "Mo", "Mo", "C", "C", "C", "C", "C", "C", "C", "C", "C", "Zn", "Zn", "Zn", "Zn", "Zn", "Zn", "Cu", "Cu", "Cu", "Cu", "Cu", "Cu", "Zn", "Zn", "Zn", "Zn", "Zn", "Zn", "Cu", "Cu", "Cu", "Cu", "Cu", "Cu", "Zn", "Zn", "Zn", "Zn", "Zn", "Zn", "Cu", "Cu", "Cu", "Cu", "Cu", "Cu", "Zn", "Zn", "Zn", "Zn", "Zn", "Zn", "Cu", "Cu", "Cu", "Cu", "Cu", "Cu"], "positions_angstrom": [[-1.448, -4.221, 5.885], [-4.354, -4.221, 5.885], [-7.26, -4.221, 5.885], [-1.448, -1.406, 5.885], [-4.354, -1.406, 5.885], [-7.26, -1.406, 5.885], [1.458, -7.036, 5.885], [-1.448, -7.036, 5.885], [-4.354, -7.036, 5.885], [-2.902, -2.814, 5.5], [-5.808, -2.814, 5.5], [0.004, -2.814, 5.5], [0.004, -8.444, 5.5], [-2.902, -8.444, 5.5], [-5.808, -8.444, 5.5], [0.004, -5.629, 5.5], [-2.902, -5.629, 5.5], [-5.808, -5.629, 5.5], [0.0, -5.63, 8.004], [-2.906, -5.63, 8.004], [-5.812, -5.63, 8.004], [0.0, -2.815, 8.004], [-2.906, -2.815, 8.004], [-5.812, -2.815, 8.004], [0.0, -0.0, 8.004], [-2.906, -0.0, 8.004], [-5.812, -0.0, 8.004], [-1.453, -4.222, 8.832], [-4.359, -4.222, 8.832], [1.453, -4.222, 8.832], [-1.453, -1.408, 8.832], [-4.359, -1.408, 8.832], [-7.265, -1.408, 8.832], [1.453, -7.037, 8.832], [-1.453, -7.037, 8.832], [-4.359, -7.037, 8.832], [-1.451, -5.626, 10.524], [-4.354, -5.624, 10.524], [1.454, -5.626, 10.522], [-1.453, -2.814, 10.532], [-4.358, -2.812, 10.535], [-7.265, -2.814, 10.531], [-1.457, -0.0, 10.517], [-4.362, 0.0, 10.52], [-7.268, 0.002, 10.516], [-2.905, -4.214, 11.376], [-5.809, -4.218, 11.373], [-0.0, -4.219, 11.36], [-2.906, -1.407, 11.371], [-5.812, -1.41, 11.363], [-0.002, -1.402, 11.354], [-0.003, -7.03, 11.346], [-2.904, -7.036, 11.347], [-5.813, -7.029, 11.333], [0.005, -5.625, 13.03], [-2.908, -5.632, 13.033], [-5.818, -5.642, 13.019], [-0.0, -2.805, 13.034], [-2.906, -2.808, 13.072], [-5.807, -2.81, 13.058], [2.914, -8.429, 12.998], [0.002, -8.43, 13.019], [-2.91, -8.439, 13.012], [-1.436, -4.2, 13.785], [-4.345, -4.256, 13.832], [-7.257, -4.214, 13.778], [-1.445, -1.35, 13.814], [-4.365, -1.384, 13.795], [-7.289, -1.405, 13.783], [1.453, -7.019, 13.69], [-1.467, -7.049, 13.752], [-4.356, -7.051, 13.692], [-1.822, -3.187, 15.626], [-6.44, -1.692, 15.665], [-1.203, -5.961, 15.544], [-5.904, -4.364, 15.555], [0.617, -8.939, 15.64], [-4.639, -7.461, 15.635], [-4.169, -2.495, 15.519], [-0.045, -1.333, 15.412], [-3.612, -5.119, 15.602], [0.414, -4.087, 15.509], [-1.699, -8.335, 15.4], [1.505, -6.562, 15.587], [-3.67, -3.834, 17.646], [0.202, -2.532, 17.559], [-2.753, -6.749, 17.484], [1.159, -5.251, 17.63], [-4.635, -1.023, 17.593], [2.16, -8.086, 17.533], [-2.219, -1.788, 17.669], [-4.21, -8.834, 17.636], [-1.269, -4.624, 17.606], [-6.057, -3.126, 17.649], [-0.272, -7.38, 17.481], [-5.161, -5.935, 17.534], [-1.741, -3.166, 19.606], [-6.584, -1.759, 19.606], [-0.772, -5.981, 19.606], [-5.615, -4.574, 19.606], [0.197, -8.796, 19.606], [-4.647, -7.388, 19.606], [-4.162, -2.462, 19.606], [-0.288, -1.055, 19.606], [-3.194, -5.277, 19.606], [0.681, -3.87, 19.606], [-2.225, -8.092, 19.606], [1.65, -6.685, 19.606], [-3.678, -3.87, 21.661], [0.197, -2.462, 21.661], [-2.709, -6.685, 21.661], [1.165, -5.277, 21.661], [-4.647, -1.055, 21.661], [2.134, -8.092, 21.661], [-2.225, -1.759, 21.661], [-4.162, -8.796, 21.661], [-1.256, -4.574, 21.661], [-6.1, -3.166, 21.661], [-0.288, -7.388, 21.661], [-5.131, -5.981, 21.661]]}, "run_times": ["search of a film's placings with PET-MAD (120 atoms): 121 s on 16 vCPUs (AMD EPYC).", "r²SCAN+rVV10 relaxation of a slab, 5 runs (48 to 120 atoms): 25 to 507 s each on 16 vCPUs (AMD EPYC, Intel Xeon)."]}